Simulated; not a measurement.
{"formula": "MnFeAl2", "space_group": "I4/mmm", "property": "electric field gradients and quadrupole couplings", "method": {"name": "r²SCAN", "program": "dft", "known_error": "In our tests on 74 crystals, none a known magnet or with a U, 83 quadrupole couplings lay typically 10% from the measured ones, but small ones can be far off, and in four salts with nearly degenerate d orbitals Fe's Mössbauer splittings were mostly 1.6 to 3 times too large."}, "notes": ["The gradients are for atoms at rest. Vzz is the tensor's principal value of largest size. A coupling is the size of eQVzz/h, for the isotope's tabulated quadrupole moment Q (Stone, IAEA, INDC(NDS)-0833, 2021).", "The gradients are those of the magnetic state, whose order, uneven filling of the orbitals or slight distortion can give a site a gradient or an asymmetry that the structure's symmetry forbids. Where it makes a site's atoms differ, the largest is given. An NQR line leaves out the hyperfine field of that order, which would split it.", "The remaining notes are on the crystal's structure and ground state.", "r²SCAN can give a metal moments that are too large, or that the real one lacks, and can choose the wrong order."], "caution": "Some of these results are doubtful; see the notes after them.", "structure": {"cell": {"a": 3.808, "c": 7.377}, "sites": [["Mn", "2a", 0, 0, 0], ["Fe", "2b", 0, 0, 0.5], ["Al", "4d", 0, 0.5, 0.25]], "relaxed_in": "r²SCAN", "starting_structure": "a calculated one from the Alexandria database"}, "values": {"sites": {"Mn": {"Vzz_1e21_V_per_m2": 5.26, "asymmetry": 0.0, "isotope": "55Mn", "quadrupole_coupling_size_MHz": 42.0, "highest_NQR_line_MHz": 12.6}, "Fe": {"Vzz_1e21_V_per_m2": 2.18, "asymmetry": 0.0}, "Al": {"Vzz_1e21_V_per_m2": -0.89, "asymmetry": 0.0, "Vzz_axis": "along c", "isotope": "27Al", "quadrupole_coupling_size_MHz": 3.16, "highest_NQR_line_MHz": 0.948}}}, "ground_state": {"method": "r²SCAN", "program": "dft", "energy_above_hull_meV_per_atom": 0, "magnetic_order": "antiferromagnetic"}, "notes_on_the_results": {"notes": ["By Löwdin's projections, Al's p orbital along the axis of Vzz holds 0.96 electrons, and the two across it 0.81 each on average. These counts move charge from anions to cations, so they compare only between sites with like neighbours, and to about 0.03 electron. In our tests an imbalance of under 0.2 electron followed the gradient poorly.", "At Mn and Fe, a coarser mesh of k-points may change the gradient by up to a quarter, or by 0.04 × 10²¹ V/m² where it is small."]}, "run_times": {"this_property": ["r²SCAN single point with electric field gradients, 2 runs (8 atoms, spin-polarised): 14 s (1,728 k-points) and 19 s (3,600 k-points) on 16 vCPUs (AMD EPYC).", "r²SCAN single point (8 atoms, 810 k-points, spin-polarised): 21 s on 4 vCPUs (AMD EPYC).", "Together these used 10 vCPU-minutes."]}}